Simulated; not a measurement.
{"series": "AlN with 8 Li on cation sites and 8 X on cation sites, in a cell of 48 formula units, stress-free", "what_changes": "the element X", "about": "These values are gathered from the members' own records, and the series may have further members that aren't given here. A pair of members is compared in the methods that have both. The methods disagree on it if two put it in opposite orders, each by more than any stated margin, and it's otherwise too close to tell if one is within that margin. Signs are counted likewise. A percentage is null where the mean size is within the margin. Agreement between methods doesn't show that they're right.", "quantities": [{"quantity": "the rock salt phase's energy over the wurtzite phase's, in meV per formula unit", "methods_and_checks": ["DFT, from structures that the learned potential PET-MAD proposed. Each semilocal functional has its own relaxations, and any other method is a single point on those of r²SCAN+rVV10. Rock salt's cations are always quasi-random. The nearest checks against measurements follow, for r²SCAN+rVV10. The dopant's share past which rock salt is lower than wurtzite, against where it first appears in films: 33% off on 4 values (mark 25%). This missed our marks. It's 49% against 35 to 40% in AlScN, 37% against 58% in ZnMgO, and 19% against 30% in AlCrN."], "members": [{"member": "Ta", "r²SCAN+rVV10": -18.0, "r²SCAN": 23.6, "PBEsol": -80.3, "LDA": -98.4, "HSE06": -15.8}, {"member": "V", "note": "Its own record lists a doubt. The search for electronic states lowered the wurtzite phase by 0.47 eV a cell in r²SCAN+rVV10, 0.49 eV a cell in r²SCAN, 0.17 eV a cell in PBEsol, 0.06 eV a cell in LDA and 1.12 eV a cell in HSE06. The lower energy is used, but the atoms weren't relaxed again in that state. In r²SCAN+rVV10 the wurtzite phase has almost no gap, for which the run's four k-points are few. In the r²SCAN+rVV10 relaxation's own k-point and electronic state, the rock salt phase lies at -10.7 meV per formula unit, and not -0.9.", "r²SCAN+rVV10": -0.9, "r²SCAN": 42.5, "PBEsol": -69.8, "LDA": -97.7, "HSE06": 31.7}, {"member": "P", "r²SCAN+rVV10": 184.7, "r²SCAN": 217.9, "PBEsol": 105.2, "LDA": 89.7, "HSE06": 180.3}], "agreement": {"margin": 2.0, "all methods": {"on_each_member's_sign": {"agree": 1, "disagree": 2}, "on_each_pair's_order": {"agree": 2, "disagree": 0, "too_close_to_tell": 1}}, "r²SCAN against r²SCAN+rVV10": {"on_each_member's_sign": {"agree": 1, "disagree": 1, "too_close_to_tell": 1}, "on_each_pair's_order": {"agree": 3, "disagree": 0}, "mean_difference": 39.4, "mean_absolute_difference_as_percent_of_the_mean_size": 58.1, "mean_absolute_difference_in_changes_between_members_as_percent_of_their_mean_size": 5.0}, "PBEsol against r²SCAN+rVV10": {"on_each_member's_sign": {"agree": 2, "disagree": 0, "too_close_to_tell": 1}, "on_each_pair's_order": {"agree": 3, "disagree": 0}, "mean_difference": -70.2, "mean_absolute_difference_as_percent_of_the_mean_size": 103.5, "mean_absolute_difference_in_changes_between_members_as_percent_of_their_mean_size": 8.5}, "LDA against r²SCAN+rVV10": {"on_each_member's_sign": {"agree": 2, "disagree": 0, "too_close_to_tell": 1}, "on_each_pair's_order": {"agree": 2, "disagree": 0, "too_close_to_tell": 1}, "mean_difference": -90.7, "mean_absolute_difference_as_percent_of_the_mean_size": 133.7, "mean_absolute_difference_in_changes_between_members_as_percent_of_their_mean_size": 8.1}, "HSE06 against r²SCAN+rVV10": {"on_each_member's_sign": {"agree": 2, "disagree": 0, "too_close_to_tell": 1}, "on_each_pair's_order": {"agree": 3, "disagree": 0}, "mean_difference": 10.1, "mean_absolute_difference_as_percent_of_the_mean_size": 19.3, "mean_absolute_difference_in_changes_between_members_as_percent_of_their_mean_size": 18.3}}}, {"quantity": "the wurtzite phase's gap, in eV", "methods_and_checks": ["DFT, from structures that the learned potential PET-MAD proposed. Each semilocal functional has its own relaxations, and any other method is a single point on those of r²SCAN+rVV10. The gap counts a defect's level. The nearest checks against measurements follow. The HSE06 gap, against AlScN, AlBN, AlYN and ZnMgO films: 12% off on 13 values (mark 10%); the changes are 39% off; 7 of 8 go the right way. This missed our marks."], "members": [{"member": "Ta", "r²SCAN+rVV10": 0.99, "r²SCAN": 0.98, "PBEsol": 0.81, "LDA": 0.89, "HSE06": 1.73}, {"member": "V", "note": "Its own record lists a doubt. The search for electronic states lowered the wurtzite phase by 0.47 eV a cell in r²SCAN+rVV10, 0.49 eV a cell in r²SCAN, 0.17 eV a cell in PBEsol, 0.06 eV a cell in LDA and 1.12 eV a cell in HSE06. The lower energy is used, but the atoms weren't relaxed again in that state. In r²SCAN+rVV10 the wurtzite phase has almost no gap, for which the run's four k-points are few.", "r²SCAN+rVV10": 0.05, "r²SCAN": 0.05, "PBEsol": 0.04, "LDA": 0.01, "HSE06": 0.66}, {"member": "P", "r²SCAN+rVV10": 0.63, "r²SCAN": 0.62, "PBEsol": 0.27, "LDA": 0.34, "HSE06": 1.45}], "agreement": {"margin": 0.03, "all methods": {"on_each_member's_sign": {"agree": 2, "disagree": 0, "too_close_to_tell": 1}, "on_each_pair's_order": {"agree": 3, "disagree": 0}}, "r²SCAN against r²SCAN+rVV10": {"on_each_member's_sign": {"agree": 3, "disagree": 0}, "on_each_pair's_order": {"agree": 3, "disagree": 0}, "mean_difference": -0.00667, "mean_absolute_difference_as_percent_of_the_mean_size": 1.2, "mean_absolute_difference_in_changes_between_members_as_percent_of_their_mean_size": 1.1}, "PBEsol against r²SCAN+rVV10": {"on_each_member's_sign": {"agree": 3, "disagree": 0}, "on_each_pair's_order": {"agree": 3, "disagree": 0}, "mean_difference": -0.183, "mean_absolute_difference_as_percent_of_the_mean_size": 32.9, "mean_absolute_difference_in_changes_between_members_as_percent_of_their_mean_size": 37.2}, "LDA against r²SCAN+rVV10": {"on_each_member's_sign": {"agree": 2, "disagree": 0, "too_close_to_tell": 1}, "on_each_pair's_order": {"agree": 3, "disagree": 0}, "mean_difference": -0.143, "mean_absolute_difference_as_percent_of_the_mean_size": 25.7, "mean_absolute_difference_in_changes_between_members_as_percent_of_their_mean_size": 26.6}, "HSE06 against r²SCAN+rVV10": {"on_each_member's_sign": {"agree": 3, "disagree": 0}, "on_each_pair's_order": {"agree": 3, "disagree": 0}, "mean_difference": 0.723, "mean_absolute_difference_as_percent_of_the_mean_size": 129.9, "mean_absolute_difference_in_changes_between_members_as_percent_of_their_mean_size": 22.3}}}]}